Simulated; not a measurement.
{"what": "The least recoil energy that knocks Cl off a surface, as in sputtering and in the ion step of plasma atomic layer etching", "surface": "bare TiN(100), then modified (added Cl: 6 in the cell, or 8.4 per nm²)", "kick": "It's given to the Cl atom, along the outward normal.", "series": "Other records change the material, its ending, the modifier, its coverage, the kicked atoms or the angle.", "method": "Born–Oppenheimer molecular dynamics in plane-wave PAW DFT, with r²SCAN in VASP, a cutoff of 400 eV and no dipole correction. It has a shifted 2×2 mesh, Gaussian smearing of 0.2 eV, whose free energy it follows, and the PAW files Cl, N and Ti_pv.", "search": "The kicked atoms are given one common velocity, and the rest start still, at 0 K. Velocity Verlet moves them on VASP's forces, with no thermostat and a time step that keeps each move under about 0.1 Å. As bonds stretch, the electrons are solved again from spin-polarised starts, and a lower state is taken. A trial near the threshold then goes back to about where that state became the lower. The energy that it still gains is added to the outward motion of the kicked atoms and their ligands. A trial ends once the leading atom has turned back, or has come clear, with whatever it carries, by 2.5 Å more than the covalent radii's sum and at least 4 Å, or by 0.8 Å less once it's over the whole slab and pulled by under 0.2 eV/Å. One that does neither in 1.6 ps or 700 steps, or that nears the slab's next image, counts as not leaving. One that is clear counts as leaving if it has energy to spare. That is its kinetic energy along the normal, less the binding that remains and the numerical drift of the total energy, of which a hot molecule, or one with atoms that weren't kicked, is charged only its rise's share. The binding comes from the slab and the fragment calculated apart, each neutral and as it stands. Kicks are tried until one that takes it off and one that doesn't lie within 6%. That assumes that a stronger kick never does less, which can fail where the atom runs into others or can take them with it. Where that seemed likely, a weaker kick was tried too.", "limits": "This is one site and one direction, and counts only the first flight. What leaves is taken to be neutral, and the electrons stay in their lowest state that was found. Their total spin is free to change, which a real flight may be too quick for, and would then cost more. There are no vibrations, which would spread the threshold, and no spin–orbit coupling, which would lower it for a heavy open-shell atom. It isn't the ion energy at which sputtering begins, since an ion passes on only part of its energy, and that has to be turned outwards.", "check_against_measurements": "Three thresholds in r²SCAN were checked against electron-beam damage. A threshold's largest part is the energy to free an atom, which was checked by 24 elements' cohesive energies, without zero-point or spin–orbit terms. In r²SCAN those are a mean of 0.36 eV (6%) off, and the differences between elements 0.51 eV (25%), of which 94% have the right sign. The three thresholds meet the marks that were set beforehand, and those differences miss theirs, of 20%. Neither check has a surface of this sort, so it's unchecked.", "slab": "Ti₃₂Cl₆N₃₂, over 71 Å². The slab was cut from the bulk crystal, with 4 atomic layers. The lowest 2 are held at the bulk's places. The modified layer is the lowest, in r²SCAN+rVV10 in our DFT code, of those that learned potentials proposed after 6,314 trial structures. A plasma leaves a layer that is less ordered, and often thicker. Its lattice is r²SCAN+rVV10's, from our DFT code. Its free atoms were relaxed in r²SCAN in VASP, to a largest force of 0.04 eV/Å.", "threshold_in_r²SCAN": {"eV": 3.65, "between_eV": [3.486, 3.678], "found": "where the spare energy vanishes, by interpolation", "the_Cl_leaves_just_above_it_as": "Cl", "ratio_to_the_frozen_removal_energy": 1.02}, "the_kicked_atoms": {"about": "In r²SCAN, before the kick. Bonds are judged by distance, up to 1.25 times the covalent radii's sum, but none is counted between a compound's cations, and only one for an H on a non-metal. Bader's charges scatter by about 0.1 e between like atoms.", "kicked_mass_Da": 35.5, "depth_of_the_Cl_under_the_highest_atom_Å": 0.0, "bonds_to_the_rest_Å": {"Cl–Ti": [2.21]}, "Bader_charges_e": {"the_kicked_Cl": -0.49, "mean_of_the_atoms_that_hold_it": {"Ti": 1.93}}}, "frozen_removal_energy": {"about": "The energy to take the kicked atoms far away with every atom frozen, theirs and the slab's, as single points on the r²SCAN structure. The slab and the free atoms are each neutral, and each the lowest that a few starting spins led to. The other methods start from r²SCAN's electronic states, and only rVV10 has long-range dispersion. Nothing relaxes, so it's more than a desorption energy.", "eV": {"r²SCAN": 3.58, "r²SCAN+rVV10": 3.79, "PBEsol": 3.75, "RPBE": 2.96}, "the_methods": "agree that it costs energy", "spread_eV": 0.83, "spread_%_of_r²SCAN's": 23.1, "moments_in_r²SCAN_μB": {"free Cl": 1, "the slab that is left": 1.67}, "note": "The slab that is left has 1.0 μB in PBEsol and 1.2 μB in RPBE."}, "trials_in_r²SCAN": [{"kick_eV": 3.486, "outcome": "Cl comes clear, but would fall back", "after_fs": 106, "steps_calculated": 40, "highest_rise_Å": 2.37, "kinetic_energy_along_the_normal_eV": 0.24, "binding_that_remains_eV": 0.5, "spare_eV": -0.18, "drift_of_the_total_energy_%_of_the_kick": -2.1}, {"kick_eV": 3.678, "outcome": "Cl leaves", "after_fs": 97, "steps_calculated": 37, "highest_rise_Å": 2.46, "kinetic_energy_along_the_normal_eV": 0.45, "binding_that_remains_eV": 0.48, "spare_eV": 0.04, "gained_by_changes_of_spin_state_eV": 0.03, "drift_of_the_total_energy_%_of_the_kick": -1.8}, {"kick_eV": 3.88, "outcome": "Cl leaves", "after_fs": 85, "steps_calculated": 33, "highest_rise_Å": 2.41, "kinetic_energy_along_the_normal_eV": 0.68, "binding_that_remains_eV": 0.48, "spare_eV": 0.25, "gained_by_changes_of_spin_state_eV": 0.02, "drift_of_the_total_energy_%_of_the_kick": -1.3}, {"kick_eV": 5.308, "outcome": "Cl leaves", "after_fs": 60, "steps_calculated": 28, "highest_rise_Å": 2.48, "kinetic_energy_along_the_normal_eV": 2.11, "binding_that_remains_eV": 0.56, "spare_eV": 1.62, "gained_by_changes_of_spin_state_eV": 0.02, "drift_of_the_total_energy_%_of_the_kick": -1.3}], "the_slowest_flight_that_left": {"about": "In r²SCAN, after the kick of 3.678 eV. The rise, the kinetic energy and the pull are along the normal, for the centre of mass of the kicked atoms with any ligands that hung on them, less any that have broken away. Their moment is that within the PAW spheres, which hold only part of it.", "columns": ["fs", "rise_Å", "kinetic_energy_eV", "the_cell's_potential_energy_eV", "pull_back_eV_per_Å", "moment_μB"], "rows": [[13.73, 0.58, 2.66, 0.98, 2.31, 0.0], [26.57, 1.02, 1.75, 1.83, 1.83, 0.0], [46.21, 1.54, 0.96, 2.63, 1.17, 0.0], [71.48, 2.04, 0.57, 2.79, 0.47, 0.3]], "hardest_pull_eV_per_Å": 2.31, "at_a_rise_of_Å": 0.49, "as_Cl_comes_clear": {"angle_from_the_normal_deg": 0, "kinetic_energy_of_its_sideways_motion_eV": 0.0, "kinetic_energy_of_the_slab_eV": 0.58, "largest_move_of_an_atom_of_the_slab_Å": 0.26}}, "least_energy_of_a_particle_that_could_give_the_kick": {"about": "By the kinematics of one elastic head-on collision, from the r²SCAN threshold. They hold only for one direct hit from behind the atom, as by an electron that has crossed a thin foil, and aren't thresholds for a plasma's ions.", "an_ion_eV": {"He": 10.0, "Ne": 3.94, "Ar": 3.66, "Kr": 4.36, "Xe": 5.45}, "an_electron_keV": 55.9}, "tests_of_the_method": {"The frozen removal energy in r²SCAN on a shifted 4×4 mesh": {"eV": 3.58, "difference_eV": 0.0, "difference_%": 0.1}}, "structure": {"about": "In Å, with atoms counted from 0.", "cell": [[8.449, 0.0, 0.0], [0.0, 8.449, 0.0], [0.0, 0.0, 22.7]], "symbols": ["Ti", "Ti", "Ti", "Ti", "Ti", "Ti", "Ti", "Ti", "N", "N", "N", "N", "N", "N", "N", "N", "Ti", "Ti", "Ti", "Ti", "Ti", "Ti", "Ti", "Ti", "N", "N", "N", "N", "N", "N", "N", "N", "Ti", "Ti", "Ti", "Ti", "Ti", "Ti", "Ti", "Ti", "N", "N", "N", "N", "N", "N", "N", "N", "Ti", "Ti", "Ti", "Ti", "Ti", "Ti", "Ti", "Ti", "N", "N", "N", "N", "N", "N", "N", "N", "Cl", "Cl", "Cl", "Cl", "Cl", "Cl"], "positions": [[2.112, 4.224, 2.0], [4.224, 6.336, 2.0], [2.112, 0.0, 2.0], [4.224, 2.112, 2.0], [6.336, 4.224, 2.0], [0.0, 6.336, 2.0], [6.336, 0.0, 2.0], [0.0, 2.112, 2.0], [4.224, 4.224, 2.0], [6.336, 6.336, 2.0], [4.224, 0.0, 2.0], [6.336, 2.112, 2.0], [0.0, 4.224, 2.0], [2.112, 6.336, 2.0], [0.0, 0.0, 2.0], [2.112, 2.112, 2.0], [4.224, 4.224, 4.112], [6.336, 6.336, 4.112], [4.224, 0.0, 4.112], [6.336, 2.112, 4.112], [0.0, 4.224, 4.112], [2.112, 6.336, 4.112], [0.0, 0.0, 4.112], [2.112, 2.112, 4.112], [6.336, 4.224, 4.112], [0.0, 6.336, 4.112], [6.336, 0.0, 4.112], [0.0, 2.112, 4.112], [2.112, 4.224, 4.112], [4.224, 6.336, 4.112], [2.112, 0.0, 4.112], [4.224, 2.112, 4.112], [6.336, 4.224, 6.284], [0.0, 6.299, 6.269], [6.336, 0.0, 6.243], [0.0, 2.149, 6.269], [2.112, 4.224, 6.284], [4.224, 6.299, 6.269], [2.112, 0.0, 6.242], [4.224, 2.149, 6.269], [0.0, 4.224, 6.283], [2.112, 6.337, 6.28], [0.0, 0.0, 6.248], [2.112, 2.112, 6.28], [4.224, 4.224, 6.283], [6.337, 6.337, 6.28], [4.224, 0.0, 6.248], [6.336, 2.112, 6.28], [0.0, 4.224, 8.583], [2.112, 6.384, 8.595], [0.0, 0.0, 8.264], [2.112, 2.065, 8.595], [4.224, 4.224, 8.583], [6.336, 6.384, 8.595], [4.224, 0.0, 8.264], [6.336, 2.065, 8.595], [2.112, 4.224, 8.346], [4.224, 6.347, 8.34], [2.112, 0.0, 8.277], [4.224, 2.102, 8.34], [6.336, 4.224, 8.346], [0.0, 6.347, 8.34], [6.336, 0.0, 8.277], [0.0, 2.102, 8.34], [2.112, 6.757, 10.786], [-2.112, 1.692, 10.786], [6.337, 6.757, 10.786], [2.112, 1.692, 10.786], [4.224, 4.224, 10.789], [0.0, 4.224, 10.789]], "held_atoms": [0, 1, 2, 3, 4, 5, 6, 7, 8, 9, 10, 11, 12, 13, 14, 15, 16, 17, 18, 19, 20, 21, 22, 23, 24, 25, 26, 27, 28, 29, 30, 31], "kicked_atoms": [68], "direction_of_the_kick": [0, 0, 1], "moves_of_over_0.2_Å_by_the_end_of_the_trial_at_3.678_eV": {"Ti 52": [0.0, 0.0, -0.26], "Cl 68": [0.0, 0.0, 2.46]}}, "run_times": ["r²SCAN relaxation in VASP (70 atoms): 1,556 s on 32 vCPUs (Intel Xeon).", "single point in VASP (r²SCAN), 8 runs (69 to 70 atoms): 216 to 1,127 s each on 32 vCPUs (AMD EPYC, Intel Xeon).", "single points of a free atom or molecule in VASP, in several spin states (r²SCAN) (1 atoms): 31 s on 16 vCPUs (AMD EPYC).", "a leg of a r²SCAN trajectory in VASP, 5 runs (70 atoms): 1,167 to 4,661 s each on 32 vCPUs (AMD EPYC).", "single points in VASP (r²SCAN, r²SCAN+rVV10, PBEsol, RPBE), 2 runs (69 to 70 atoms): 309 to 695 s each on 32 vCPUs (AMD EPYC).", "single points of a free atom or molecule in VASP, in several spin states (r²SCAN, r²SCAN+rVV10, PBEsol, RPBE) (1 atoms): 41 s on 16 vCPUs (AMD EPYC).", "r²SCAN single point in VASP, with Bader's charges by critic2 (70 atoms): 282 s on 32 vCPUs (Intel Xeon)."]}